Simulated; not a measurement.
{"formula": "BaTm2Se4", "space_group": "Pnma", "property": "lattice thermal conductivity", "of": {"temperature_K": 300}, "method": {"name": "the phonons' Boltzmann equation with three-phonon, four-phonon and isotope scattering, and wave-like tunnelling between branches, on forces from r²SCAN+rVV10", "program": "Our DFT code, phono3py 4.13 and FourPhonon 1.3, with our own scripts for the force constants", "known_error": "In our test of r²SCAN near 300 K on 44 crystals that are bonded in three dimensions, it lay typically 13% above single crystals' measured values and 50% above polycrystals', and one in ten was off by a factor of 2."}, "notes": ["The conductivity is a mean over directions, for the perfect lattice as it is at 0 K, whether or not that survives to this temperature.", "The force constants were fitted to the forces in 50 randomly displaced supercells, with Born charges found by perturbation theory in our DFT code with r²SCAN.", "The strongest bonds set the cubic forces' share, which says little of a loosely held atom.", "The carriers' medians are weighted by the heat that each mode carries, and that of the free path needn't be the product of the other two. These medians follow whichever modes still carry the heat, so more scattering can raise them.", "The carriers' speed along a direction is only its part that way, and the figures that name no direction are of the mean.", "Branches are counted from the lowest at each wavevector.", "The phonons' mesh has 195 wavevectors, and a listed mode's share of the heat is that of all its equivalent wavevectors together. The modes nearest Γ also stand for the longer waves that the mesh misses, so their shares, and those of the lowest frequencies, depend on the mesh.", "Tunnelling between branches is in the conductivity, and is left out of the shares of the heat and of the medians.", "The 4f levels of Tm, which scatter phonons and hold heat in a real crystal, are left out.", "An element's sites are numbered in the order in which the structure lists them.", "Wavevectors q are in the reciprocal axes of the conventional cell.", "Our tests of these vibrations against measurement had no crystal with a partly filled 4f shell in the core.", "The remaining notes are on the crystal's structure and ground state.", "Tm is calculated as trivalent, with its 4f electrons held in the core, so their moment and levels are left out. Its PAW file is pslibrary's, regenerated with an added f projector that was set by agreement with VASP.", "Tm's empty 4f level may really lie below the conduction band, and narrow the gap.", "The gap in r²SCAN+rVV10 is typically 20 to 30% too narrow, by our tests."], "values": {"conductivity_W_per_m_K": 2.6, "conductivity_by_axis_W_per_m_K": {"a": 1.9, "b": 4.0, "c": 2.0}, "isotopically_pure_conductivity_W_per_m_K": 2.6, "conductivity_in_100_nm_grains_W_per_m_K": 1.8, "conductivity_by_axis_within_one_100_nm_grain_W_per_m_K": {"a": 1.2, "b": 2.9, "c": 1.3}, "frequency_below_which_heat_is_carried_in_100_nm_grains_cm-1": {"50%": 51, "90%": 106}, "percent_of_heat_by_the_lowest_three_branches_in_100_nm_grains": 37, "lattice_thermal_diffusivity_mm2_per_s": 1.8, "isochoric_heat_capacity_MJ_per_m3_K": 1.45, "heat_carriers": {"median_free_path_nm": 29, "median_speed_km_per_s": 1.9, "median_lifetime_ps": 14, "percent_of_heat_capacity_that_carries_half_the_heat": 1.2}, "heat_carriers_along_the_best_direction": {"median_speed_km_per_s": 1.3, "median_lifetime_ps": 11, "percent_of_heat_capacity_that_carries_half_the_heat": 1.6}, "heat_carriers_along_the_worst_direction": {"median_speed_km_per_s": 1.4, "median_lifetime_ps": 22, "percent_of_heat_capacity_that_carries_half_the_heat": 0.4}, "frequency_below_which_heat_is_carried_cm-1": {"50%": 39, "90%": 91}, "percent_of_heat_by_frequency_cm-1": {"0 to 20": 14, "20 to 40": 37, "40 to 60": 23, "60 to 80": 12, "80 to 100": 6, "100 to 120": 3, "over 120": 5}, "percent_of_heat_by_branch": {"1": 18, "2": 17, "3": 14, "4": 5, "5": 7, "6": 4, "7 to 84": 35}, "modes_that_carry_the_most_heat": [{"branch": 3, "at": "q = (0, 1/13, 0)", "equivalent_wavevectors": 2, "frequency_cm-1": 25, "speed_km_per_s": 3.9, "lifetime_ps": 79, "percent_of_heat": 4.8}, {"branch": 2, "at": "q = (0, 1/13, 1/3)", "equivalent_wavevectors": 4, "frequency_cm-1": 21, "speed_km_per_s": 2.0, "lifetime_ps": 82, "percent_of_heat": 2.5}, {"branch": 3, "at": "q = (1/5, 1/13, 0)", "equivalent_wavevectors": 4, "frequency_cm-1": 32, "speed_km_per_s": 3.7, "lifetime_ps": 28, "percent_of_heat": 2.5}, {"branch": 3, "at": "q = (1/5, 0, 0)", "equivalent_wavevectors": 2, "frequency_cm-1": 20, "speed_km_per_s": 3.7, "lifetime_ps": 54, "percent_of_heat": 2.4}, {"branch": 5, "at": "q = (1/5, 0, 1/3)", "equivalent_wavevectors": 4, "frequency_cm-1": 35, "speed_km_per_s": 3.3, "lifetime_ps": 26, "percent_of_heat": 2.2}, {"branch": 1, "at": "q = (1/5, 1/13, 1/3)", "equivalent_wavevectors": 8, "frequency_cm-1": 23, "speed_km_per_s": 1.9, "lifetime_ps": 44, "percent_of_heat": 2.2}, {"branch": 5, "at": "q = (0, 1/13, 1/3)", "equivalent_wavevectors": 4, "frequency_cm-1": 39, "speed_km_per_s": 3.8, "lifetime_ps": 18, "percent_of_heat": 1.9}, {"branch": 2, "at": "q = (1/5, 1/13, 0)", "equivalent_wavevectors": 4, "frequency_cm-1": 18, "speed_km_per_s": 2.1, "lifetime_ps": 58, "percent_of_heat": 1.8}], "heat_capacity_weighted_anharmonic_linewidth_percent_of_frequency": 1.1, "cubic_forces_at_classical_thermal_displacements_percent_of_harmonic": 18, "four_phonon_percent_of_heat_carrying_phonons_scattering": 5, "tunnelling_percent_of_conductivity": 6}, "structure": {"cell": {"a": 12.638, "b": 4.119, "c": 14.912}, "sites": [["Ba", "4c", 0.2402, 0.25, 0.1654], ["Tm", "4c", 0.0628, 0.25, 0.3914], ["Tm", "4c", 0.0795, 0.25, 0.9007], ["Se", "4c", 0.0854, 0.25, 0.5763], ["Se", "4c", 0.2942, 0.25, 0.841], ["Se", "4c", 0.3755, 0.25, 0.525], ["Se", "4c", 0.4752, 0.25, 0.2833]], "relaxed_in": "r²SCAN+rVV10", "starting_structure": "a measured one from the Crystallography Open Database"}, "ground_state": {"method": "r²SCAN+rVV10", "program": "our DFT code", "energy_above_hull_meV_per_atom": 0, "magnetic_order_without_4f_moments": "none"}, "notes_on_the_results": {"notes": ["The conductivity would be 5% higher without four-phonon scattering, and unchanged in the relaxation-time approximation.", "Our own correction for the longest sound waves, which phono3py's mesh samples poorly, gives 13% of the conductivity.", "The grains' walls are taken to scatter every phonon. The conductivity in grains includes 0.17 W/(m K) of tunnelling, which was calculated again with the walls' scattering added to the modes' widths. The values by axis within one grain include tunnelling.", "Tunnelling isn't calculated again for the mean values without four-phonon scattering and with one isotope of each element, but is held at 0.17 W/(m K).", "By the fitted force constants, the lowest optical mode at Γ is 38 cm⁻¹, moving the atoms mostly along a, with 49% of its kinetic energy on Tm (31% on Tm1 and 18% on Tm2), 35% on Se (13% on Se4) and 16% on Ba; and the lowest mode of the waves that double the cell, at q = (0, 0, 1/2), is 22 cm⁻¹, moving the atoms mostly along a, with 44% of its kinetic energy on Tm (24% on Tm1 and 20% on Tm2), 39% on Se (10% on Se1 and 10% on Se4) and 17% on Ba. Under 40 cm⁻¹ the fit can be off by tens of cm⁻¹, and can hide a weak instability. A mode can be low because its atoms are heavy, so these shares needn't show which atom is held most loosely.", "A separate calculation of its harmonic spectrum, by frozen waves, found no imaginary mode at its own wavevectors."]}, "run_times": {"this_property": ["Drawing of randomly displaced supercells: 2 s on 4 vCPUs (AMD EPYC).", "Our DFT code, r²SCAN+rVV10 single point, 54 runs: from 31 s (140 atoms, 2 k-points) to 6.5 min (140 atoms, 2×2×2 k-mesh) on 16 vCPUs, summing to 96 min.", "Our DFT code, r²SCAN DFPT permittivity and Born charges with their ground state (28 atoms, 24 k-points, 128-point k-mesh for the field's response in a reduced basis): 5.4 min on one H100 GPU.", "phono3py and FourPhonon, phonon Boltzmann transport with three-phonon scattering and randomly sampled four-phonon processes, after a fit of force constants to given forces (28 atoms, 195 three-phonon q-points): 5.4 min on 16 vCPUs (Intel Xeon).", "Together these used 27 vCPU-hours and 5.4 min of an H100."]}}